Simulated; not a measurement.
{"formula": "Ag2S", "space_group": "Cmcm", "property": "surface energy and band edges", "of": {"face": "(1 3 0)", "termination": "Ag, with S at 0.34 Å and 2 Ag at 1.75 Å beneath it as cut"}, "method": {"name": "r²SCAN on a slab", "program": "dft"}, "notes": ["The cut isn't flat, but goes round some atoms.", "The slab is bare and stoichiometric. A learned potential (PET-OMat) chose its cut and starting positions, from which r²SCAN relaxed it, with its middle held.", "The remaining notes are on the crystal's structure and ground state.", "r²SCAN puts Cu's and Ag's filled d levels too high, so such a compound's gap is typically 0.6 to 1.1 eV too narrow, and can close."], "caution": "Some of these results are doubtful; see the notes after them.", "values": {"surface_energy_J_per_m2": null, "ionisation_energy_eV": null, "electron_affinity_eV": null}, "structure": {"cell": {"a": 4.759, "b": 6.964, "c": 7.379}, "sites": [["Ag", "4a", 0, 0, 0], ["Ag", "4c", 0, 0.3872, 0.25], ["S", "4c", 0, 0.7751, 0.25]], "relaxed_in": "r²SCAN", "starting_structure": "a measured one from the Crystallography Open Database", "slab": {"atoms": 54, "thickness_A": 18.8, "surface_cell": {"a": 7.94, "b": 7.38, "gamma": 90.0}}}, "ground_state": {"method": "r²SCAN", "program": "dft", "energy_above_hull_meV_per_atom": 0, "magnetic_order": "none"}, "notes_on_the_results": {"notes": ["More than 3.5 Å below the face, neighbouring atoms move 0.7 Å against each other as the slab relaxes, so it may no longer be a piece of this crystal. So its figures are unreliable, and none is given as a value.", "The cut breaks 6.8 Ag–S (2.50 to 2.70 Å) bonds per nm², besides 6.8 Ag–Ag (3.11 Å) contacts, for the two new faces together.", "The remaining notes are on the crystal's structure and ground state.", "Its volume ends 8% larger than in the measured structure from which it began, which is beyond the usual error.", "The crystal's relaxation began in space group P2_1/c with 12 atoms in the primitive cell, and ended within 0.03 Å of the higher symmetry of space group Cmcm.", "Only estimates put some other structures of this formula higher, so one may still be lower. They rest partly on a stored DFT result in the DFT code's r²SCAN+rVV10, shifted by a fit to the scale of the DFT code's r²SCAN, and partly on a structure that a learned potential relaxed, and DFT didn't."], "on_the_method": {"known_error": "None applies, since it gives no value."}}, "run_times": {"this_property": ["The learned potential PET-OMat, first guess at the structure, which DFT may not use (6 atoms): 8 s on 4 vCPUs (AMD EPYC).", "The learned potential PET-OMat, screening and relaxations of candidate slabs, 3 runs (at most 128 atoms): from 65 s (1 face) to 9.1 min (13 faces) on 16 vCPUs, summing to 12 min.", "r²SCAN relaxation in a fixed cell, 6 runs (cell with vacuum): from 19 s (30 atoms, 12 k-points, 6 steps) to 62 s (72 atoms, 6 k-points, 7 steps) on 16 vCPUs (AMD EPYC), summing to 3.7 min.", "r²SCAN single point, 6 runs: from 5 s (6 atoms, 108 k-points) to 27 s (30 atoms, 15 k-points, cell with vacuum) on 4 vCPUs (AMD EPYC), summing to 95 s.", "r²SCAN single point, 5 runs (cell with vacuum): from 14 s (36 atoms, 9 k-points) to 32 s (72 atoms, 6 k-points) on 16 vCPUs (AMD EPYC), summing to 1.8 min.", "r²SCAN single point with band energies, 3 runs (cell with vacuum): from 37 s (42 atoms, 15 k-points, bands at 22 k-points) to 94 s (72 atoms, 6 k-points, bands at 14 k-points) on 16 vCPUs (AMD EPYC), summing to 3.0 min.", "r²SCAN single point with band energies, 2 runs (6 atoms, bands at 1 k-point): 5 s (75 k-points) and 6 s (144 k-points) on 4 vCPUs (AMD EPYC).", "HSE06 single point with band energies (6 atoms, 144 k-points, bands at 5 k-points): 23 s on 16 vCPUs (AMD EPYC).", "HSE06 single point, 2 runs (cell with vacuum): 70 s (48 atoms, 2 k-points) and 71 s (30 atoms, 6 k-points) on 16 vCPUs (AMD EPYC).", "Together these used 6.2 vCPU-hours.", "These runs were for 3 cuts of its faces together."]}}